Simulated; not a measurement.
{"formula": "C9H14Cl3HgN", "space_group": "Ama2", "property": "band gap under pressure", "method": {"name": "r²SCAN+rVV10, from cells of slightly less and more volume with the shape and atoms relaxed, at 0 K", "program": "dft", "known_error": "In our tests of r²SCAN on nine mostly stiff crystals without moments, the gap's dE/d ln V was on average 1.0 eV from the measured one and its dE/dP 7 meV per GPa, though a soft crystal's error per GPa can be many times that."}, "notes": ["Its molecules, chains or layers are only weakly bound to one another, so the modulus, and any slope per GPa, is rough.", "The slopes leave out spin–orbit coupling, which can change them.", "The remaining notes are on the crystal's structure and ground state.", "The gap in r²SCAN+rVV10 is typically 20 to 30% too narrow, by our tests."], "caution": "Some of these results are doubtful; see the notes after them.", "values": {"gap_slope_with_pressure_meV_per_GPa": -108, "gap_slope_with_log_volume_eV": 1.34, "least_direct_gap_slope_with_log_volume_eV": 1.26, "hydrostatic_bulk_modulus_GPa": 12.3}, "structure": {"cell": {"a": 7.204, "b": 14.358, "c": 12.369}, "sites": [["N", "4b", 0.25, 0.1924, -0.0015], ["H", "4b", 0.25, 0.006, -0.001], ["H", "4b", 0.25, 0.1367, 0.3692], ["H", "4b", 0.25, 0.2432, 0.2133], ["H", "4b", 0.25, 0.3322, 0.9508], ["H", "4b", 0.25, 0.4017, 0.6563], ["H", "4b", 0.25, 0.4672, 0.8422], ["H", "8c", 0.0412, 0.3126, 0.4817], ["H", "8c", 0.0812, 0.1003, 0.9067], ["H", "8c", 0.0836, 0.2176, 0.8609], ["H", "8c", 0.1253, 0.3101, 0.072], ["Hg", "4b", 0.25, 0.0557, 0.6564], ["C", "4b", 0.25, 0.0128, 0.2726], ["C", "4b", 0.25, 0.0354, 0.0798], ["C", "4b", 0.25, 0.1085, 0.2878], ["C", "4b", 0.25, 0.1311, 0.0963], ["C", "4b", 0.25, 0.1688, 0.1996], ["C", "4b", 0.25, 0.2937, 0.0264], ["C", "4b", 0.25, 0.4764, 0.6686], ["C", "8c", 0.0799, 0.1727, 0.9319], ["Cl", "4a", 0, 0, 0.5167], ["Cl", "4b", 0.25, 0.2238, 0.6495], ["Cl", "4b", 0.25, 0.4323, 0.2902]], "relaxed_in": "r²SCAN+rVV10", "starting_structure": "a measured one from the Crystallography Open Database"}, "ground_state": {"method": "r²SCAN+rVV10", "program": "dft", "energy_above_hull_meV_per_atom": 135, "band_gap_eV": 3.55, "band_gap_with_spin_orbit_eV": 3.55, "magnetic_order": "none"}, "notes_on_the_results": {"notes": ["With 2% less and more volume (steps of 0.02 in ln V), and the shape and atoms relaxed, the pressure changes by +0.26 and −0.23 GPa, which is a bulk modulus of 12.3 GPa. Each 1% of volume changes a by 0.61%, b by 0.18% and c by 0.21%.", "The r²SCAN+rVV10 gap changes by −27 meV when squeezed and by +26 meV when stretched, so dE/d ln V is 1.34 eV and dE/dP is −108.3 meV per GPa.", "The least direct gap changes by −26 meV when squeezed and by +24 meV when stretched, so its dE/d ln V is 1.26 eV and its dE/dP is −102.1 meV per GPa.", "Its elastic constants didn't settle whether the structure is mechanically stable, and these results are for it with its symmetry kept.", "The remaining notes are on the crystal's structure and ground state.", "Its volume ends 5% smaller than in the measured structure from which it began. The calculation leaves out thermal and zero-point expansion."]}, "run_times": {"this_property": ["r²SCAN+rVV10 relaxation in a fixed cell, 6 runs (56 atoms, 75 k-points): from 31 s (1 step) to 96 s (6 steps) on 16 vCPUs, summing to 5.5 min.", "r²SCAN+rVV10 single point with band energies, 3 runs (56 atoms, 16 k-points, bands at 22 k-points): 16 to 21 s each on 16 vCPUs, summing to 56 s.", "Together these used 1.7 vCPU-hours."]}}